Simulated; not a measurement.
{"formula": "ScPtAl", "space_group": "Pnma", "property": "electric field gradients and quadrupole couplings", "method": {"name": "r²SCAN", "program": "dft", "known_error": "In our tests on 74 crystals, 83 quadrupole couplings of various elements lay typically 10% from the measured ones, and within 25% four times in five, though small ones can be far off."}, "notes": ["The gradients are for atoms at rest. Vzz is the tensor's principal value of largest size. A coupling is the size of eQVzz/h, for the isotope's tabulated quadrupole moment Q (Stone, IAEA, INDC(NDS)-0833, 2021).", "Spin–orbit coupling is left out, which can move the gradients at and beside Pt. In our tests it moved some heavy elements' by next to nothing, and Bi's in Bi₂Se₃ by over half."], "caution": "Some of these results are doubtful; see the notes after them.", "structure": {"cell": {"a": 6.468, "b": 4.301, "c": 7.535}, "sites": [["Sc", "4c", 0.0258, 0.25, 0.1827], ["Pt", "4c", 0.2623, 0.25, 0.8847], ["Al", "4c", 0.1496, 0.25, 0.5621]], "relaxed_in": "r²SCAN", "starting_structure": "a calculated one from the Open Quantum Materials Database"}, "values": {"sites": {"Sc": {"Vzz_1e21_V_per_m2": 2.05, "asymmetry": 0.05, "isotope": "45Sc", "quadrupole_coupling_size_MHz": 10.9, "highest_NQR_line_MHz": 2.34}, "Pt": {"Vzz_1e21_V_per_m2": null}, "Al": {"Vzz_1e21_V_per_m2": 1.43, "asymmetry": 0.83, "Vzz_axis": "at 22° to its shortest bond (to Pt)", "isotope": "27Al", "quadrupole_coupling_size_MHz": 5.05, "highest_NQR_line_MHz": 1.37}}}, "ground_state": {"method": "r²SCAN", "program": "dft", "energy_above_hull_meV_per_atom": 0, "magnetic_order": "none"}, "notes_on_the_results": {"notes": ["In 10²¹ V/m², Vzz comes out as +30.3 (asymmetry 0.74) at Pt. That isn't given as a value, since it's what is left of large parts that cancel, on which our codes have disagreed.", "By Löwdin's projections, Al's p orbital along the axis of Vzz holds 0.79 electrons, and the two across it 0.89 each on average. These counts move charge from anions to cations, so they compare only between sites with like neighbours, and to about 0.03 electron. So small an imbalance says little about the gradient.", "At Sc, a coarser mesh of k-points may change the gradient by up to a quarter, or by 0.04 × 10²¹ V/m² where it is small.", "Where the asymmetry is near 1, Vzz's sign and axis say little.", "The remaining notes are on the crystal's structure and ground state.", "Learned potentials relaxed some other structures of this formula and put them higher, and DFT didn't calculate them, so one may still be lower."]}, "run_times": {"this_property": ["r²SCAN single point with electric field gradients (12 atoms, 840 k-points): 9 s on 16 vCPUs (AMD EPYC).", "r²SCAN single point with electric field gradients (12 atoms, 420 k-points): 15 s on 4 vCPUs (AMD EPYC).", "r²SCAN single point (12 atoms, 420 k-points): 23 s on 4 vCPUs (AMD EPYC).", "Together these used 4.9 vCPU-minutes."]}}